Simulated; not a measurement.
{"formula": "LaTiTaO6", "space_group": "Pna2_1", "property": "band gap", "method": {"name": "HSE06, without phonons or spin–orbit coupling, but for the values that name the coupling", "program": "dft"}, "notes": ["HSE06's band edges were sought on its k-mesh, at points where the ground state's bands lie at or near their edges, and where its own levels pointed to a narrower gap. So a place that symmetry doesn't fix is usually taken from those bands, and is only rough.", "The change that spin–orbit coupling makes to the gap is from HSE06 made self-consistent with it.", "Coordinates of k are in the reciprocal axes of the conventional cell."], "values": {"band_gap_eV": 4.58, "gap_type": "indirect, but nearly direct", "valence_top_at": "near k = (0, 0.15, 0)", "conduction_bottom_at": "Γ", "least_direct_gap_eV": 4.6, "least_direct_gap_at": "near k = (0, 0.13, 0)", "band_gap_with_spin_orbit_eV": 4.58, "least_direct_gap_with_spin_orbit_eV": 4.59}, "structure": {"cell": {"a": 10.974, "b": 5.46, "c": 7.556}, "sites": [["La", "4a", 0.0412, 0.0425, 0], ["Ti", "4a", 0.1424, 0.535, 0.256], ["Ta", "4a", 0.1456, 0.5374, 0.7448], ["O", "4a", 0.025, 0.2751, 0.2842], ["O", "4a", 0.0279, 0.2705, 0.7136], ["O", "4a", 0.1248, 0.6475, 0.4974], ["O", "4a", 0.1439, 0.4601, 0.0003], ["O", "4a", 0.2087, 0.8663, 0.1955], ["O", "4a", 0.2133, 0.8694, 0.8024]], "relaxed_in": "r²SCAN", "starting_structure": "a calculated one from the Materials Project"}, "ground_state": {"method": "r²SCAN", "program": "dft", "energy_above_hull_meV_per_atom": 0, "band_gap_eV": 3.45, "band_gap_with_spin_orbit_eV": 3.45, "magnetic_order": "none"}, "notes_on_the_results": {"notes": ["At their nearest, the two edges' k-points lie 0.17 Å⁻¹ apart."], "on_the_method": {"known_error": "In our tests on 35 oxides of early transition metals to which it gave over 4 eV, HSE06's gap was always wider than the measured one, mostly an edge of absorption, by 1.0 eV on average."}}, "run_times": {"this_property": ["HSE06 single point with band energies, 2 runs (36 atoms): 40 s (12 k-points, bands at 2 k-points) and 69 s (18 k-points, bands at 9 k-points) on 16 vCPUs (AMD EPYC).", "HSE06+SOC single point with band energies (36 atoms, 12 k-points, bands at 2 k-points): 3.2 min on 32 vCPUs (AMD EPYC).", "Together these used 2.2 vCPU-hours."]}}